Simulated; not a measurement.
{"formula": "NiS2", "space_group": "Pa-3", "property": "the elastic constants, and the bulk, shear and Young's moduli", "method": {"name": "small strains, starting from the crystal as relaxed in LDA", "program": "our DFT code", "run_in": "LDA", "as_run": ["Our DFT code strained the relaxed crystal, in LDA."], "in_general": "The cell is strained slightly along each independent direction, its atoms are relaxed, and the elastic constants are read from the stresses, in the ground state's own method and magnetic order. The moduli are Hill's means for a dense polycrystal at 0 K. They say how a perfect crystal gives at first, and nothing of when it yields or breaks. Our DFT code, VASP or ABINIT gives the forces and stresses, and our own scripts fit the constants to them. Outside our DFT code they also relax the atoms, and they correct VASP's stress for its cutoff."}, "notes": ["Our DFT code strained the relaxed crystal, in LDA."], "structure": {"cell": {"a": 5.469}, "sites": [["Ni", "4a", 0, 0, 0], ["S", "8c", 0.3895, 0.3895, 0.3895]], "relaxed_in": "LDA", "starting_structure": "a measured one from the Crystallography Open Database"}, "values": {"bulk_modulus_in_GPa": 138, "shear_modulus_in_GPa": 53, "Young's_modulus_in_GPa": 142}, "notes_on_the_results": {"notes": ["Elastic constants in GPa (atoms relaxed under strains of about 2%): C₁₁ = 196, C₁₂ = 109, C₄₄ = 61.1.", "A polycrystal, by Hill's mean: bulk modulus 138 GPa, shear modulus 53.4 GPa, Young's modulus 142 GPa, Poisson's ratio 0.33."]}, "run_times": {"this_calculation": ["Our DFT code, LDA relaxation in a fixed cell for the elastic constants, 2 runs (12 atoms, 13×13×13 k-mesh, 4 steps): 73 to 74 s each on 16 vCPUs (AMD EPYC)."]}}